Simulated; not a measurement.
{"formula": "NiSnSe", "space_group": "P2_13", "property": "relaxed structure and formation energy", "method": {"name": "r²SCAN", "program": "dft", "known_error": "On compounds other than oxides and halides in our tests, it missed measured formation enthalpies by 0.06 eV per atom and volumes by 1.6% on average. Its competing phases and elements may have used any of our builds. Put on one zero, their energies agreed within 0.13 meV per atom in nine of ten, but about one magnetic run in fifty ended in another state."}, "notes": ["A learned potential took the relaxation's first steps, and DFT finished it. No distortion of lower symmetry was looked for, except any that an order of spins or orbitals brings, so the crystal may be unstable against one.", "The values with spin–orbit coupling rest on a further run, with no atom moved. All the others leave it out.", "The hull is built from a list of measured and predicted phases of these elements, in the same method. Most of those were relaxed by a learned potential and then loosely by DFT, which in a few left the potential's cell as it was.", "In our tests the cohesive energies of 22 transition metals missed by 0.4 eV per atom on average, and a compound carries its elements' errors in proportion.", "The formation energy is relative to ferromagnetic fcc Ni, grey Sn and trigonal Se."], "caution": "Some of these results are doubtful; see the notes after them.", "values": {"formation_energy_eV_per_atom": -0.348, "energy_above_hull_meV_per_atom": 14, "cohesive_energy_eV_per_atom": 3.83, "band_gap_eV": 0.0, "states_at_fermi_level_per_eV_per_atom": 0.19, "unenhanced_sommerfeld_coefficient_mJ_per_K2_per_mol_of_atoms": 0.45, "density_g_per_cm3": 7.65, "volume_Å3_per_atom": 18.56, "magnetic_order": "none", "formation_energy_with_spin_orbit_eV_per_atom": -0.345, "band_gap_with_spin_orbit_eV": 0.0, "states_at_fermi_level_with_spin_orbit_per_eV_per_atom": 0.19, "dimensions_of_bonding": 3, "is_polar": false, "nearest_neighbours_Å": {"Ni–Se": 2.44, "Ni–Sn": 2.58}, "neighbours": {"Ni": "3 Se at 2.44 Å and 3 Sn at 2.58 Å", "Sn": "3 Ni at 2.58 Å and 7 Se (1 at 2.70, 3 at 3.36 and 3 at 3.38 Å)", "Se": "3 Ni at 2.44 Å and 7 Sn (1 at 2.70, 3 at 3.36 and 3 at 3.38 Å)"}, "shortest_distances_of_other_pairs_Å": {"Sn–Sn": 3.71}, "lowest_mixture_of_other_formulas": [{"formula": "SnSe", "space_group": "Pnma", "share_of_atoms": 0.452, "formation_energy_eV_per_atom": -0.455, "structure_is_from": "the Materials Project"}, {"formula": "Ni5SnSe2", "space_group": "I4/mmm", "share_of_atoms": 0.43, "formation_energy_eV_per_atom": -0.277, "structure_is_from": "Alexandria"}, {"formula": "Ni6Sn5", "space_group": "C2/c", "share_of_atoms": 0.118, "formation_energy_eV_per_atom": -0.226, "structure_is_from": "our own calculations"}], "energy_above_that_mixture_meV_per_atom": 3}, "structure": {"cell": {"a": 6.062}, "sites": [["Ni", "4a", 0.0133, 0.0133, 0.0133], ["Sn", "4a", 0.372, 0.372, 0.372], ["Se", "4a", 0.6293, 0.6293, 0.6293]], "relaxed_in": "r²SCAN", "before_relaxation": {"source": "a guess, made by putting other elements into another crystal's structure, and relaxing or resizing it with learned potentials", "space_group": "P2_13", "cell": {"a": 6.075}, "sites": [["Ni", "4a", 0.0134, 0.0134, 0.0134], ["Sn", "4a", 0.3722, 0.3722, 0.3722], ["Se", "4a", 0.6284, 0.6284, 0.6284]]}}, "notes_on_the_results": {"notes": ["The states at the Fermi level are averaged over about 0.1 eV. Its bands overlap so little that this average may be what gives it most of them, so they and the Sommerfeld coefficient are only rough.", "Through its 3 Se, Ni shares a face with 1 Sn, edges with 6 Sn, and corners with 6 Ni (Ni–Se–Ni 118°) and 6 Sn. Through its 7 Se, Sn shares faces with 1 Ni and 6 Sn, edges with 6 Ni and 6 Sn, and corners with 6 Ni and 12 Sn.", "The crystal lies 14 meV per atom above another structure of this formula, one built by analogy in space group Pbca. That structure has a formation energy of −0.363 eV per atom and 18.7 Å³ per atom, and is listed with 24 atoms in its primitive cell. On its own mesh of k-points, that structure's gap is zero in r²SCAN.", "The relaxed crystal is itself among the listed phases, one built by analogy with a form of PtSnSe.", "No lower state came from starting with parallel spins.", "It has no gap, as the valence and conduction bands overlap, by at least 0.09 eV.", "With spin–orbit coupling it has no gap, as the valence and conduction bands overlap by at least 0.11 eV. Without it there is none, as they overlap by at least 0.09 eV. The two overlaps come from different k-points, so a change in them needn't all be the coupling's.", "Its bands, in r²SCAN, touch or overlap only slightly, and that functional can close a real gap."]}, "run_times": {"relaxation_and_ground_state": ["The learned potential PET-OMat, first guess at the structure, which DFT may not use (12 atoms): 8 s on 4 vCPUs (AMD EPYC).", "r²SCAN single point, 5 runs (12 atoms): from 11 s (128 k-points, light settings) to 42 s (432 k-points) on 4 vCPUs (Intel Xeon), summing to 2.3 min.", "r²SCAN relaxation (12 atoms, 250 k-points, 5 steps): 9 s on 16 vCPUs (AMD EPYC).", "r²SCAN single point with band energies, 2 runs (12 atoms, 250 k-points): 8 s (bands at 69 k-points) and 17 s (bands at 197 k-points) on 16 vCPUs (AMD EPYC).", "r²SCAN single point with band energies, 2 runs (12 atoms, 250 k-points, bands at 20 k-points): 34 to 35 s each on 4 vCPUs (Intel Xeon).", "r²SCAN single point with density of states (12 atoms, 5×5×5 k-mesh, 10×10×10 k-mesh for the density of states): 56 s on 4 vCPUs (Intel Xeon).", "r²SCAN+SOC single point with density of states (12 atoms, 5×5×5 k-mesh, 10×10×10 k-mesh for the density of states): 32 s on 16 vCPUs (Intel Xeon).", "r²SCAN+SOC single point with band energies (12 atoms, 5×5×5 k-mesh, bands at 12 k-points): 10 s on 16 vCPUs (AMD EPYC).", "Together these used 38 vCPU-minutes."]}}